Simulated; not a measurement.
{"formula": "CuAgAu", "space_group": "C2/m", "property": "optical response and colour of a metal", "method": {"name": "r²SCAN", "program": "dft", "known_error": "In our tests on 21 metals, its reflectance near 633 nm missed the measured one by 4 percentage points in the median, but by 19 to 28 in copper, TiN and AuAl₂, and in an earlier test by 38 in VN."}, "notes": ["The spectrum is that of independent particles, without local fields or spin–orbit coupling. The free electrons' damping isn't calculated, but taken as 0.1 eV. The transitions between bands are smeared by 0.1 eV, and their lifetimes, which would smooth peaks and dips, are left out.", "A reflectance is a flat surface's at normal incidence, and the colour is that of its mirror reflection in daylight. They and ε are means over polarisations. The film is free-standing and has that mean ε, and the sunlight is AM1.5G. The sphere is far smaller than the wavelength, and a value for a range is a mean over photon energy.", "r²SCAN puts the filled d bands of Cu, Ag and Au too high, so any transitions from them begin too low, in a true metal by some tenths of an eV.", "The lowest plasmon is taken as the first energy at which ε₁ rises through zero with an ε₂ under 2, or under 5 if that zero is sharp."], "structure": {"cell": {"a": 9.357, "b": 2.829, "c": 7.645, "beta": 113.81}, "sites": [["Cu", "4i", 0.1827, 0, 0.0831], ["Ag", "4i", 0.1642, 0, 0.5892], ["Au", "4i", 0.4975, 0, 0.7821]], "relaxed_in": "r²SCAN", "starting_structure": "a calculated one from the Alexandria database"}, "values": {"unscreened_plasma_energy_of_free_electrons_eV": 7.61, "least_unscreened_plasma_energy_over_polarisations_eV": 7.11, "polarisation_of_plasmon_and_onset": "in the direction in which the crystal conducts best", "lowest_plasmon_eV": null, "interband_onset_eV": null, "reflectance_percent": {"450 nm": 54, "550 nm": 67, "633 nm": 82, "650 nm": 85}, "permittivity_at_633_nm": {"ε1": -12, "ε2": 4.9}, "interband_ε2": {"0.5 eV": 81, "0.75 eV": 44, "1 eV": 19, "1.25 eV": 8.2, "1.5 eV": 4.2, "2 eV": 4.4, "3 eV": 6.0, "5 eV": 4.5}, "plasmonic_quality_−ε1/ε2_at_633_nm": 2.5, "colour_CIELAB": {"L*": 86, "a*": 5, "b*": 13, "C*": 14}, "sunlight_absorbed_by_an_opaque_piece_percent": 20, "daylight_through_a_10_nm_film_percent": 48, "width_of_hyperbolic_range_eV": 0.0, "absorption_of_a_small_sphere_in_water_um2_per_um3": {"400 to 700 nm": 32, "700 to 1350 nm": 1.1}, "mean_interband_ε2_from_800_to_2500_nm": 27}, "ground_state": {"method": "r²SCAN", "program": "dft", "energy_above_hull_meV_per_atom": 30, "magnetic_order": "none"}, "notes_on_the_results": {"notes": ["The free electrons' plasma energy is 7.61 eV (8.0 perpendicular to the bc plane, 7.7 along b and 7.1 along c). The plasmon is given for light polarised in the direction in which the crystal conducts best. That polarisation's ε₁ first rises through zero at 7.05 eV, but with an ε₂ of 3.0 that is too damped to count as a plasmon. With such a loss a zero counts only if its width is under a fifth of its energy, and this one's width is more than that energy. That polarisation has no plasmon up to 23 eV.", "Up to 8 eV, the mean ε₂ of the transitions between bands has a local peak of 6.3 at 2.6 eV. For light polarised in the direction in which the crystal conducts best, the ε₂ of the transitions between bands is already over 1 at 0.3 eV, the lowest energy that is looked at, so no onset is given.", "At 633 nm, depending on the polarisation, the reflectance runs from 80 to 84%, a contrast of 4 points.", "The absorption of a small sphere of it in water has no strong, clear peak between 0.5 and 5 eV, but rises to 89 μm² per μm³ by 5 eV. The sphere's plasmon needs ε₁ near −3.5 and a small ε₂.", "From 6.94 eV to 7.07 eV, ε₁ is negative for one polarisation and positive for another. But to count as hyperbolic it has to be larger in size than ε₂ in both, and no such range is 0.05 eV wide. Within that stretch it comes nearest at 7.02 eV, where ε is −0.04 + 3.1i at 7° from a and 0.05 + 2.9i along b."]}, "run_times": {"this_property": ["r²SCAN single point with independent-particle optics (6 atoms, 675 k-points, 88 bands, k·p interpolation between the k-points): 2.9 min on 4 vCPUs (AMD EPYC)."]}}